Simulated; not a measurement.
{"formula": "HfNbMo", "space_group": "I4mm", "property": "Bader charges", "method": {"name": "r²SCAN, with Bader's analysis of the density", "program": "our DFT code", "known_error": "In our tests on over 100 crystals, our DFT code's and VASP's mean charges of an element differed by 0.01 e in the median, and by about 0.3 e at most, in perchlorates, where our DFT code's match a calculation with all the electrons."}, "notes": ["A Bader charge is not an oxidation state: in a salt it's usually smaller, and in an alloy it also counts how the atoms share the space.", "Our own script averages the atoms' charges, and gives any maximum of the density on a bond between two like atoms of a non-metal or metalloid to those atoms.", "Electrons between the atoms, as in an electride, count as an atom's unless the density has a maximum there.", "The values leave out spin–orbit coupling."], "structure": {"cell": {"a": 3.29, "c": 10.165}, "sites": [["Hf", "2a", 0, 0, 0], ["Nb", "2a", 0, 0, 0.3088], ["Mo", "2a", 0, 0, 0.67]], "relaxed_in": "r²SCAN", "starting_structure": "a calculated one from the Alexandria database"}, "values": {"mean_charges_e": {"Hf": 0.9, "Nb": 0.06, "Mo": -0.95}, "mean_basin_volumes_Å3": {"Hf": 16.4, "Nb": 18.1, "Mo": 20.5}}, "ground_state": {"method": "r²SCAN", "program": "our DFT code", "energy_above_hull_meV_per_atom": 47, "magnetic_order": "none"}, "notes_on_the_results": {"notes": ["The remaining notes are on the crystal's structure and ground state.", "Another structure of this formula, one from Alexandria in space group Imma, lies 43 meV per atom below the crystal."]}, "run_times": {"this_property": ["Our DFT code, r²SCAN single point with Bader charges (3 atoms, 4,000 k-points): 62 s on 4 vCPUs (Intel Xeon)."]}}